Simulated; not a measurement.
{"formula": "TlAlSn2F8", "space_group": "P-1", "property": "Mössbauer parameters", "of": {"nucleus": "119Sn"}, "method": {"name": "r²SCAN", "program": "dft", "known_error": "In our tests its isomer shifts missed 27 measured ones by 0.12 mm/s on average, and its splittings were typically a quarter off, and too large for tin(II)."}, "notes": ["The parameters are for atoms at rest. Velocities are for the γ ray of 23.87 keV. The splitting has the sign of eQVzz, for the excited level's tabulated quadrupole moment Q of −132 mb (Stone, IAEA, INDC(NDS)-0833, 2021).", "The isomer shift is against CaSnO₃ or SnO₂, from the density at the nucleus by a straight line that is fitted to the measured shifts of 27 sites. How well it ranks similar crystals hasn't been tested.", "Spin–orbit coupling is left out, which can move the gradients at and beside Tl and Sn. In our tests it moved some heavy elements' by next to nothing, and Bi's in Bi₂Se₃ by over half.", "The remaining notes are on the crystal's structure and ground state.", "Without spin–orbit coupling, the gap in r²SCAN of a halide of Tl or Pb is typically about 10% too narrow.", "With spin–orbit coupling a gap in r²SCAN is usually too narrow, so it needn't be nearer the real one than the gap without."], "caution": "The crystal's structure or ground state is in some doubt; see the notes after the results.", "structure": {"cell": {"a": 4.925, "b": 6.454, "c": 7.395, "alpha": 67.69, "beta": 63.18, "gamma": 83.08}, "sites": [["Tl", "1a", 0, 0, 0], ["Al", "1b", 0, 0, 0.5], ["Sn", "2i", 0.4896, 0.4348, 0.2602], ["F", "2i", -0.0288, 0.7688, 0.4294], ["F", "2i", 0.3453, 0.1283, 0.2499], ["F", "2i", 0.2234, 0.8427, 0.6396], ["F", "2i", 0.2151, 0.5616, 0.0652]], "relaxed_in": "r²SCAN", "starting_structure": "a calculated one from the Alexandria database"}, "values": {"sites": {"Sn": {"isomer_shift_mm_per_s": 3.56, "quadrupole_splitting_mm_per_s": 1.42, "Vzz_1e21_V_per_m2": -17.1, "asymmetry": 0.16, "Vzz_axis": "at 47° to its shortest bond (to F)"}}}, "ground_state": {"method": "r²SCAN", "program": "dft", "energy_above_hull_meV_per_atom": 20, "magnetic_order": "none"}, "notes_on_the_results": {"notes": ["By Löwdin's projections, Sn's valence shell holds 1.71 s and 1.10 p electrons, of which the p orbital along the axis of Vzz holds 0.50 electrons, and the two across it 0.30 each on average. These counts move charge from anions to cations, so they compare only between sites with like neighbours, and to about 0.03 electron. In our tests such counts followed large changes of a gradient, but not always those of about 10%. In a few test crystals an s electron was worth about +3.6 mm/s of shift, and a p electron −0.4.", "The remaining notes are on the crystal's structure and ground state.", "The crystal's relaxation moved far from the starting structure."]}, "run_times": {"this_property": ["r²SCAN single point with electric field gradients (12 atoms, 200 k-points): 11 s on 16 vCPUs (Intel Xeon).", "r²SCAN single point (12 atoms, 200 k-points): 12 s on 16 vCPUs (Intel Xeon).", "Together these used 6.1 vCPU-minutes."]}}